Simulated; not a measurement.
{"formula": "Nb6RuZn", "space_group": "Pm-3", "property": "orbital make-up of the electronic states", "method": {"name": "r²SCAN, with Löwdin's projections of the states", "program": "our DFT code", "known_error": "In our tests on 61 crystals, our DFT code and VASP agreed within 0.05 eV on a centre and 1 point on a share nine times in ten, but another choice of orbitals often changes a share by 10 to 60% of itself, and typically moves a centre by 0.1 eV, or by 0.3 for an early metal's d and 0.7 for a metal's p."}, "notes": ["Our DFT code projects the states on free atoms' orbitals, made orthogonal by Löwdin's method, and our own script averages over energy, so counts and shares are approximate.", "A shell's centre is the mean energy of the middle 80% of its filled states, over all its element's atoms, and its marks are the means around their 10% and 90% points. Its count includes its share of the bonds, so a formally empty shell has one too.", "In our tests against measurement (in arXiv:1505.05245 and arXiv:2007.11150), r²SCAN put the d states of Zn and Cd 1.6 to 3.2 eV too high.", "Energies are from the Fermi level, and states are counted down to −12 eV, or −17 for Nb 4d and Zn 3d. A shell may have gaps between its marks, so its centre is a mean and needn't be a level. Weight in a distant band can pull a mark far out, and the centre too.", "Densities of states are of both spins, and are converged to about 5%, except beside narrow peaks and in dips. Those at the Fermi level are averaged over about 0.1 eV, so beside a steep edge they take in its tail.", "The rest of the states lies in shells that aren't named, such as most elements' outer s, or in no orbital, as between the atoms. Most metals' empty p shells aren't projected on, so their neighbours' counts and shares take in part of that weight."], "values": {"filled_shells": {"Nb 4d": {"electrons_per_atom": 4.3, "centre_eV": -2.08, "lower_mark_eV": -4.0, "upper_mark_eV": -0.6}, "Ru 4d": {"electrons_per_atom": 7.2, "centre_eV": -2.7, "lower_mark_eV": -3.9, "upper_mark_eV": -1.1}, "Zn 3d": {"electrons_per_atom": 9.9, "centre_eV": -7.11, "lower_mark_eV": -7.2, "upper_mark_eV": -7.1}}, "states_at_the_fermi_level_per_eV_per_atom": 0.56, "mean_states_per_eV_per_atom_in_ranges_from_the_fermi_level": {"−1.5 to 0 eV": 1.02, "−0.3 to 0 eV": 0.49, "0 to 0.3 eV": 0.7, "0 to 1.5 eV": 0.83}, "shares_at_the_fermi_level_percent": {"Nb 4d": 83, "Ru 4d": 5, "Zn 3d": 1, "the rest": 11}, "states_at_the_fermi_level_per_eV_per_atom_of_its_element": {"Nb 4d": 0.62, "Ru 4d": 0.23, "Zn 3d": 0.028}}, "structure": {"cell": {"a": 5.141}, "sites": [["Nb", "6f", 0.2455, 0, 0.5], ["Ru", "1a", 0, 0, 0], ["Zn", "1b", 0.5, 0.5, 0.5]], "relaxed_in": "r²SCAN", "starting_structure": "a calculated one, made by putting other elements into a structure from the Materials Project or the Crystallography Open Database and relaxing it with the learned potential PET-OMat"}, "ground_state": {"method": "r²SCAN", "program": "our DFT code", "energy_above_hull_meV_per_atom": 12, "magnetic_order": "none"}, "notes_on_the_results": {"notes": ["Within 1.5 eV of the Fermi level the density of states, per eV and atom and averaged over about 0.1 eV, is highest (1.50) at −1.30 eV. It stays above half of that from −2.38 to −0.43 eV, which reaches beyond those 1.5 eV. Within 1.5 eV of the Fermi level it is lowest (0.40) at +1.45 eV."]}, "run_times": {"this_property": ["Our DFT code, r²SCAN single point with density of states (8 atoms, 7×7×7 k-mesh, 13×13×13 k-mesh for the density of states): 35 s on 4 vCPUs (Intel Xeon)."]}}